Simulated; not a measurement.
{"formula": "C24H12B2N4S4", "space_group": "P-1", "property": "electric field gradients and quadrupole couplings", "method": {"name": "r²SCAN+rVV10", "program": "dft", "known_error": "In our tests on 74 crystals, 83 quadrupole couplings of various elements lay typically 10% from the measured ones, and within 25% four times in five, though small ones can be far off."}, "notes": ["The gradients are for atoms at rest. Vzz is the tensor's principal value of largest size. A coupling is the size of eQVzz/h, for the isotope's tabulated quadrupole moment Q (Stone, IAEA, INDC(NDS)-0833, 2021). A site's number counts its element's sites in the structure's order.", "Our tests had no ²H, and no ¹⁴N in a molecule. Where water or a CH₃, NH₃ or NH₄ group turns, a measured coupling is an average, and can be far smaller."], "caution": "Some of these results are doubtful; see the notes after them.", "structure": {"cell": {"a": 7.808, "b": 8.354, "c": 9.508, "alpha": 70.18, "beta": 72.29, "gamma": 87.41}, "sites": [["C", "2i", 0.021, 0.3597, 0.1622], ["C", "2i", 0.0531, 0.5481, 0.609], ["C", "2i", 0.1052, 0.5937, 0.7185], ["C", "2i", 0.109, 0.9106, 0.2242], ["C", "2i", 0.1322, 0.4505, 0.3865], ["C", "2i", 0.1316, 0.8353, 0.1111], ["C", "2i", 0.1832, 0.4977, 0.4913], ["C", "2i", 0.2519, 0.9202, 0.2811], ["C", "2i", 0.2858, 0.5926, 0.7198], ["C", "2i", 0.2966, 0.7714, 0.0529], ["C", "2i", 0.4173, 0.8548, 0.2231], ["C", "2i", 0.4402, 0.7816, 0.1073], ["H", "2i", -0.0179, 0.962, 0.2683], ["H", "2i", 0.0205, 0.8269, 0.0673], ["H", "2i", 0.2321, 0.4122, 0.2987], ["H", "2i", 0.3235, 0.4964, 0.4868], ["H", "2i", 0.3142, 0.7139, 0.9633], ["H", "2i", 0.4315, 0.2663, 0.9387], ["B", "2i", 0.4619, 0.9739, 0.4372], ["N", "2i", 0.1237, 0.3228, 0.0629], ["N", "2i", 0.4335, 0.5941, 0.7214], ["S", "2i", 0.2391, 0.0131, 0.4229], ["S", "2i", 0.4133, 0.1301, 0.6956]], "relaxed_in": "r²SCAN+rVV10", "starting_structure": "a measured one from the Crystallography Open Database"}, "values": {"sites": {"C1": {"Vzz_1e21_V_per_m2": -3.22, "asymmetry": 0.07}, "C2": {"Vzz_1e21_V_per_m2": 3.65, "asymmetry": 0.23}, "C3": {"Vzz_1e21_V_per_m2": 1.23, "asymmetry": 0.54}, "C4": {"Vzz_1e21_V_per_m2": 2.53, "asymmetry": 0.32}, "C5": {"Vzz_1e21_V_per_m2": 3.34, "asymmetry": 0.46}, "C6": {"Vzz_1e21_V_per_m2": 2.98, "asymmetry": 0.02}, "C7": {"Vzz_1e21_V_per_m2": 3.12, "asymmetry": 0.46}, "C8": {"Vzz_1e21_V_per_m2": -2.34, "asymmetry": 0.04}, "C9": {"Vzz_1e21_V_per_m2": -3.18, "asymmetry": 0.1}, "C10": {"Vzz_1e21_V_per_m2": 2.99, "asymmetry": 0.05}, "C11": {"Vzz_1e21_V_per_m2": -2.39, "asymmetry": 0.02}, "C12": {"Vzz_1e21_V_per_m2": 2.82, "asymmetry": 0.33}, "H1": {"Vzz_1e21_V_per_m2": 2.9, "asymmetry": 0.07, "isotope": "2H", "quadrupole_coupling_size_MHz": 0.2, "highest_NQR_line_MHz": 0.154}, "H2": {"Vzz_1e21_V_per_m2": 2.82, "asymmetry": 0.06, "isotope": "2H", "quadrupole_coupling_size_MHz": 0.195, "highest_NQR_line_MHz": 0.149}, "H3": {"Vzz_1e21_V_per_m2": 2.79, "asymmetry": 0.06, "isotope": "2H", "quadrupole_coupling_size_MHz": 0.193, "highest_NQR_line_MHz": 0.148}, "H4": {"Vzz_1e21_V_per_m2": 2.83, "asymmetry": 0.07, "isotope": "2H", "quadrupole_coupling_size_MHz": 0.196, "highest_NQR_line_MHz": 0.15}, "H5": {"Vzz_1e21_V_per_m2": 2.87, "asymmetry": 0.06, "isotope": "2H", "quadrupole_coupling_size_MHz": 0.199, "highest_NQR_line_MHz": 0.152}, "H6": {"Vzz_1e21_V_per_m2": 2.79, "asymmetry": 0.08, "isotope": "2H", "quadrupole_coupling_size_MHz": 0.193, "highest_NQR_line_MHz": 0.148}, "B": {"Vzz_1e21_V_per_m2": 2.7, "asymmetry": 0.83, "Vzz_axis": "at 90° to its shortest bond (to B)", "isotope": "11B", "quadrupole_coupling_size_MHz": 2.65, "highest_NQR_line_MHz": 1.47}, "N1": {"Vzz_1e21_V_per_m2": -8.26, "asymmetry": 0.16, "isotope": "14N", "quadrupole_coupling_size_MHz": 4.08, "highest_NQR_line_MHz": 3.23}, "N2": {"Vzz_1e21_V_per_m2": -8.29, "asymmetry": 0.19, "isotope": "14N", "quadrupole_coupling_size_MHz": 4.1, "highest_NQR_line_MHz": 3.26}, "S1": {"Vzz_1e21_V_per_m2": 15.5, "asymmetry": 0.12, "isotope": "33S", "quadrupole_coupling_size_MHz": 26.0, "highest_NQR_line_MHz": 13.1}, "S2": {"Vzz_1e21_V_per_m2": 15.7, "asymmetry": 0.17, "isotope": "33S", "quadrupole_coupling_size_MHz": 26.4, "highest_NQR_line_MHz": 13.2}}}, "ground_state": {"method": "r²SCAN+rVV10", "program": "dft", "energy_above_hull_meV_per_atom": 362, "magnetic_order": "none"}, "notes_on_the_results": {"notes": ["By Löwdin's projections, B's p orbital along the axis of Vzz holds 0.61 electrons, and the two across it 0.87 each on average. These counts move charge from anions to cations, so they compare only between sites with like neighbours, and to about 0.03 electron. In our tests such counts followed large changes of a gradient, but not always those of about 10%.", "Where the asymmetry is near 1, Vzz's sign and axis say little.", "The remaining notes are on the crystal's structure and ground state.", "In our tests on crystals of molecules, so narrow a gap in r²SCAN+rVV10 was typically 25 to 40% narrower than HSE06's, which may itself be too narrow."]}, "run_times": {"this_property": ["r²SCAN+rVV10 single point with electric field gradients (46 atoms, 80 k-points): 18 s on 16 vCPUs (AMD EPYC).", "r²SCAN+rVV10 single point (46 atoms, 80 k-points): 38 s on 16 vCPUs (AMD EPYC).", "Together these used 15 vCPU-minutes."]}}